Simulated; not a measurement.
{"formula": "In15Bi4Sb", "space_group": "P4/mmm", "property": "optical response and colour of a metal", "method": {"name": "r²SCAN+rVV10", "program": "dft", "known_error": "In our tests on 21 metals, its reflectance near 633 nm missed the measured one by 4 percentage points in the median, but by 19 to 28 in copper, TiN and AuAl₂, and in an earlier test by 38 in VN."}, "notes": ["The spectrum is that of independent particles, without local fields or spin–orbit coupling. The free electrons' damping isn't calculated, but taken as 0.1 eV. The transitions between bands are smeared by 0.1 eV, and their lifetimes, which would smooth peaks and dips, are left out.", "A reflectance is a flat surface's at normal incidence, and the colour is that of its mirror reflection in daylight. They and ε are means over polarisations. The film is free-standing and has that mean ε, and the sunlight is AM1.5G. The sphere is far smaller than the wavelength, and a value for a range is a mean over photon energy. The dip is the lowest clear local minimum from 390 to 750 nm, and its place is only rough.", "The lowest plasmon is taken as the first energy at which ε₁ rises through zero with an ε₂ under 2, or under 5 if that zero is sharp. The strongest peak of energy loss can lie far higher. Over 8 eV ε₁ often grazes zero, so the plasmon can be many eV wide, and another zero could have counted. Its energy hasn't been tested against measurement."], "caution": "The crystal's structure or ground state is in some doubt; see the notes after the results.", "values": {"unscreened_plasma_energy_of_free_electrons_eV": 7.33, "least_unscreened_plasma_energy_over_polarisations_eV": 6.48, "polarisation_of_plasmon_and_onset": "across c", "lowest_plasmon_eV": 11.3, "interband_onset_eV": null, "reflectance_percent": {"450 nm": 78, "550 nm": 79, "633 nm": 83, "650 nm": 83}, "permittivity_at_633_nm": {"ε1": -31, "ε2": 21}, "dip_in_reflectance": {"wavelength_nm": 480, "reflectance_percent": 78}, "interband_ε2": {"0.5 eV": 141, "0.75 eV": 97, "1 eV": 65, "1.25 eV": 47, "1.5 eV": 35, "2 eV": 19, "3 eV": 11, "5 eV": 1.9}, "plasmonic_quality_−ε1/ε2_at_633_nm": 1.5, "colour_CIELAB": {"L*": 92, "a*": 2, "b*": 1, "C*": 2}, "sunlight_absorbed_by_an_opaque_piece_percent": 16, "daylight_through_a_10_nm_film_percent": 15, "width_of_hyperbolic_range_eV": 0.0, "absorption_of_a_small_sphere_in_water_um2_per_um3": {"400 to 700 nm": 7.3, "700 to 1350 nm": 1.5}, "mean_interband_ε2_from_800_to_2500_nm": 73}, "structure": {"cell": {"a": 4.657, "c": 25.312}, "sites": [["In", "1a", 0, 0, 0], ["In", "2e", 0, 0.5, 0.5], ["In", "2g", 0, 0, 0.1977], ["In", "2g", 0, 0, 0.3991], ["In", "4i", 0, 0.5, 0.0968], ["In", "4i", 0, 0.5, 0.2987], ["Bi", "2h", 0.5, 0.5, 0.1983], ["Bi", "2h", 0.5, 0.5, 0.3994], ["Sb", "1c", 0.5, 0.5, 0]], "relaxed_in": "r²SCAN+rVV10", "starting_structure": "a calculated one from the Alexandria database"}, "ground_state": {"method": "r²SCAN+rVV10", "program": "dft", "energy_above_hull_meV_per_atom": 77, "magnetic_order": "none"}, "notes_on_the_results": {"notes": ["The free electrons' plasma energy is 7.33 eV (7.7 across c and 6.5 along c). The plasmon is given for light polarised across c, where the crystal conducts best. With the transitions between bands, the lowest plasmon lies at 11.30 eV, where that polarisation's ε₁ rises through zero and ε₂, with the free electrons' part, is 0.23.", "For light polarised across c, the ε₂ of the transitions between bands is already over 1 at 0.3 eV, the lowest energy that is looked at, so no onset is given. A clear window, in which it stays under 1 just above the plasmon, is looked for only where the plasmon lies under 5 eV.", "The absorption of a small sphere of it in water has no strong, clear peak between 0.5 and 5 eV, but rises to 63 μm² per μm³ by 5 eV. The sphere's plasmon needs ε₁ near −3.5 and a small ε₂.", "The remaining notes are on the crystal's structure and ground state.", "Started from a learned potential's guess instead, DFT relaxes the crystal into another form, with space group P4/mmm and 27.34 Å³ per atom, which is 6 meV per atom lower, and which the energy above the hull doesn't count."]}, "run_times": {"this_property": ["r²SCAN+rVV10 single point with independent-particle optics (20 atoms, 128 k-points, 64-point k-mesh for the optics, 290 bands, k·p interpolation between the k-points): 67 s on 16 vCPUs (AMD EPYC)."]}}